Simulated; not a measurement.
{"formula": "MoAlB", "space_group": "Cmcm", "property": "core-level binding energy in X-ray photoemission", "of": {"line": "B 1s"}, "method": {"name": "HSE06 without the valence electrons' spin–orbit coupling, with a core electron lifted to the Fermi level on one atom in a supercell of 54 atoms, and the valence electrons relaxed (ΔSCF)", "program": "dft", "known_error": "In our tests without moments, this calculation in HSE06 missed 25 measured lines of B to Ti by 0.45 eV on average, mostly on the low side."}, "notes": ["The energies are the calculation's own, with no measured line to set their scale. In the supercell, the DFT code's search for a lower state of the electrons was off. Satellites, vibrations and surfaces are left out."], "values": {"binding_energy_from_the_fermi_level_eV": 188.77, "counted_from": "the Fermi level"}, "structure": {"cell": {"a": 3.203, "b": 13.976, "c": 3.098}, "sites": [["Mo", "4c", 0, 0.0893, 0.25], ["Al", "4c", 0, 0.3014, 0.25], ["B", "4c", 0, 0.4664, 0.25]], "relaxed_in": "r²SCAN", "starting_structure": "a measured one from the Crystallography Open Database"}, "ground_state": {"method": "r²SCAN", "program": "dft", "energy_above_hull_meV_per_atom": 0, "magnetic_order": "none"}, "notes_on_the_results": {"notes": ["The same calculation in plain r²SCAN gives 189.01 eV. Part of that difference is the core's own, and alike in all of the element's crystals."]}, "run_times": {"this_property": ["HSE06 single point (6 atoms, 432 k-points): 11 s on 16 vCPUs (AMD EPYC).", "HSE06 ΔSCF core-level binding energy from a ground state and a spin-polarised core-hole run (54 atoms, 48 k-points): 34 min on 32 vCPUs (AMD EPYC).", "r²SCAN single point (6 atoms, 432 k-points): 4 s on 4 vCPUs (AMD EPYC).", "r²SCAN ΔSCF core-level binding energy from a ground state and a spin-polarised core-hole run (54 atoms, 48 k-points): 2.0 min on 16 vCPUs (AMD EPYC).", "Together these used 19 vCPU-hours."]}}